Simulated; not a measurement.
{"formula": "SrAlF5", "space_group": "P2_1/c", "property": "point defect", "of": {"defect": "interstitial H"}, "method": {"name": "HSE06 supercell at one k-point, with the atoms held where r²SCAN left them after a search in PBEsol, and corrected for its size", "program": "VASP 6.6.1, with our DFT code for the band gap and the permittivities, and pydefect 0.10.1 for the correction", "known_error": "Hydrogen's levels were 0.09 eV from measured ones on average in eight semiconductors, though in wide gaps it came out deep where a shallow state is also seen."}, "notes": ["Charges from +1 to −1 were calculated, in a supercell of 112 atoms whose images lie 11.6 Å apart. There, at one mean-value k-point, away from Γ, VASP relaxed eleven defect structures with PBEsol, and then, with r²SCAN, the best at each charge that the defect held. A relaxation stops, often at its first step in the second functional, once it is predicted to gain under 4 meV more in the first or 8 meV in the second, and that gain is counted. One that runs out of steps may have up to 50 meV left. The size correction (after Kumagai and Oba) uses a static permittivity of 6.6 to 7.2 by axis.", "Only its likeliest places were calculated, so a lower one may have been missed. Only the nearest neighbours are listed, so longer bonds may be left out.", "The remaining notes are on the crystal's structure and ground state.", "The gap of a halide in r²SCAN is typically 25 to 35% too narrow, by our tests."], "caution": "Some of these results are doubtful; see the notes after them.", "values": {"host_band_gap_eV": 9.82, "stable_charges": [1, -1], "transition_levels": [{"charges": "+1/-1", "above_valence_band_eV": 6.58, "below_conduction_band_eV": 3.24}]}, "structure": {"cell": {"a": 8.93, "b": 7.446, "c": 13.425, "beta": 127.51}, "sites": [["Sr", "4e", 0.1752, 0.2183, 0.3595], ["Sr", "4e", 0.2642, 0.7202, 0.5395], ["Al", "4e", 0.2961, 0.206, 0.6641], ["Al", "4e", 0.3052, 0.6962, 0.3133], ["F", "4e", 0.0747, 0.2142, 0.6367], ["F", "4e", 0.1179, 0.7303, 0.1507], ["F", "4e", 0.1517, 0.5616, 0.3314], ["F", "4e", 0.2226, 0.611, 0.8489], ["F", "4e", 0.2295, 0.0511, 0.5428], ["F", "4e", 0.2392, 0.1111, 0.0604], ["F", "4e", 0.3704, 0.0122, 0.7757], ["F", "4e", 0.3978, 0.1628, 0.3023], ["F", "4e", 0.458, 0.6901, 0.7865], ["F", "4e", 0.4906, 0.6811, 0.4766]], "relaxed_in": "r²SCAN", "starting_structure": "a measured one from the Crystallography Open Database"}, "ground_state": {"method": "r²SCAN", "program": "our DFT code", "energy_above_hull_meV_per_atom": 0, "magnetic_order": "none"}, "notes_on_the_results": {"notes": ["VASP then ran HSE06 on three of the defect's structures and on the perfect cell, with the atoms held. Those are the states that were stable in r²SCAN or might become so, and the hybrid hasn't tested any other charge. The valence-band top is the perfect cell's highest level, moved by r²SCAN's step from its k-point to the true top, and the gap of 9.8 eV is HSE06's by our DFT code.", "As the Fermi level rises through the gap, the defect's charge goes from +1 to −1. (+1/−1) lies 6.58 eV above the valence-band top and 3.24 eV below the conduction-band bottom. It takes more than one electron at once (negative U), and there the charge 0 lies 1.79 eV higher.", "Counting from the valence-band top, the study from r²SCAN's energies, in the same gap, has (+1/−1) at 6.47 eV.", "At a charge of +1, it has 2 F at 1.13 to 1.16 Å. At a charge of −1, it has 1 Al at 1.60 Å and 1 Sr at 2.44 Å, and one F atom has moved 1.9 Å away from it.", "HSE06 often makes so wide a gap too narrow, by a few tenths of an eV or, in the widest, by over 2 eV, so levels may lie further from one edge or both than is given, and one just inside the true gap may be missed."]}, "run_times": {"this_property": ["Our DFT code, r²SCAN single point (56 atoms, 18 k-points): 13 s on 16 vCPUs (Intel Xeon).", "Our DFT code, HSE06 single point with band energies (56 atoms, 8 k-points, bands at 2 k-points): 1.7 min on 32 vCPUs (AMD EPYC).", "Our DFT code, r²SCAN single point with band energies (56 atoms, 36 k-points, bands at 4 k-points): 33 s on 16 vCPUs (Intel Xeon).", "Our DFT code, r²SCAN DFPT Γ-point phonons, permittivity and Born charges with their ground state (56 atoms, 18 k-points, further k-points of its own for the field's response): 5.7 min on 16 vCPUs (Intel Xeon).", "pydefect, finite-size charge corrections, 13 runs: 2 to 3 s each on 4 vCPUs, summing to 30 s.", "Its runs, timed or not, include those on the perfect crystal, and the semilocal search for the defect's structures."]}}